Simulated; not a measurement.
{"formula": "ZnNi(CN)4", "space_group": "P4_2/mcm", "property": "band gap", "method": {"name": "HSE06, without phonons or spin–orbit coupling, but for the values that name the coupling", "program": "dft", "known_error": "In our tests on eight compounds of Cr, Fe, Co or Ni without moments, HSE06's gap was always wider than the measured one, by 0.5 to 2.3 eV, about as much as it lay above plain r²SCAN's."}, "structure": {"cell": {"a": 5.231, "c": 12.982}, "sites": [["Zn", "2b", 0, 0, 0.25], ["Ni", "2c", 0.5, 0.5, 0], ["C", "8o", 0.3242, 0.3242, 0.0989], ["N", "8o", 0.2108, 0.2108, 0.1603]], "relaxed_in": "r²SCAN", "starting_structure": "a calculated one from the Open Quantum Materials Database"}, "values": {"band_gap_eV": 5.27, "gap_type": "indirect", "valence_top_at": "M", "conduction_bottom_at": "Z", "least_direct_gap_eV": 5.37, "least_direct_gap_at": "Z", "band_gap_with_spin_orbit_eV": 5.25}, "ground_state": {"method": "r²SCAN", "program": "dft", "energy_above_hull_meV_per_atom": 239, "band_gap_eV": 3.43, "magnetic_order": "none"}, "notes_on_the_results": {"notes": ["The gap with spin–orbit coupling is HSE06's, less the 0.02 eV that the coupling takes from the gap in r²SCAN on this structure."]}, "run_times": {"this_property": ["HSE06 single point with band energies (20 atoms, 16 k-points, bands at 3 k-points): 33 s on 16 vCPUs (Intel Xeon).", "r²SCAN+SOC single point with band energies (20 atoms, 32 k-points, with a search for the band edges over many further k-points): 9 s on 16 vCPUs (AMD EPYC).", "Together these used 11 vCPU-minutes.", "Of these, the runs added for a study of the band edges with spin–orbit coupling (methods run: r²SCAN+SOC) used 2.4 vCPU-minutes.", "A calculation may also rest on runs that weren't added for it."]}}